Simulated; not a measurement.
{"formula": "TiVSe4", "space_group": "C2/m", "property": "magnetic ground state among collinear orders", "method": {"name": "r²SCAN+rVV10", "program": "dft", "known_error": "On metals of V to Ni other than oxides and halides in our tests, it told rightly whether a magnet has a net moment or is an antiferromagnet in 82 of 96, made strong magnets' net moments 14% too large on average, and gave moments to 13 of 22 that have no magnetic order. Its competing phases and elements may have used any of our builds. Put on one zero, their energies agreed within 0.13 meV per atom in nine of ten, but about one magnetic run in fifty ended in another state."}, "notes": ["The moments are spins alone, and a site's is that within a sphere whose radius is about 0.4 of its atom's shortest bond.", "A label such as Se1 counts that element's sites, in the structure's order.", "The polarisation is averaged over about 0.1 eV.", "Moments that are too large can reverse the polarisation's sign, as they do in iron.", "In our tests, without rVV10, r²SCAN made most magnetic metals' net moments too large, a few by over half. A weak moment can be several times too large, and even a large one may not be real.", "Without a U, r²SCAN+rVV10 can turn an insulating sulfide or selenide with moments into a metal, as r²SCAN did GaV₄S₈ in our tests, though most such metals had no gap in HSE06 either."], "caution": "Some of these results are doubtful; see the notes after them.", "structure": {"cell": {"a": 13.585, "b": 3.466, "c": 6.025, "beta": 116.16}, "sites": [["Ti", "2a", 0, 0, 0], ["V", "2d", 0, 0.5, 0.5], ["Se", "4i", 0.1249, 0, 0.462], ["Se", "4i", 0.3734, 0, 0.0411]], "relaxed_in": "r²SCAN+rVV10", "starting_structure": "a calculated one from the Alexandria database"}, "values": {"magnetic_order": "ferromagnetic", "kind_of_order_is_decided_in_this_method": false, "net_moment_μB_per_formula_unit": 1.19, "magnetisation_T": 0.11, "site_moments_μB": {"Ti": 0.1, "V": 1.32, "Se1": -0.11, "Se2": -0.06}, "spin_polarisation_at_fermi_level_percent": 56, "list_of_orders": [{"order": "parallel spins", "energy_meV_per_magnetic_atom": 0}, {"order": "spins opposed in none of the V–V pairs at 3.46 Å, none at 6.03 Å and all at 7.01 Å", "energy_meV_per_magnetic_atom": 3.5}, {"order": "spins opposed in none of the V–V pairs at 3.46 Å, half at 6.03 Å and 1/4 at 7.01 Å", "energy_meV_per_magnetic_atom": 35}, {"order": "spins opposed in half of the V–V pairs at 3.46 Å, none at 6.03 Å and 3/4 at 7.01 Å", "energy_meV_per_magnetic_atom": 72}, {"order": "spins opposed in all of the V–V pairs at 3.46 Å, all at 6.03 Å and half at 7.01 Å", "energy_meV_per_magnetic_atom": 79}]}, "ground_state": {"method": "r²SCAN+rVV10", "program": "dft", "energy_above_hull_meV_per_atom": 12}, "notes_on_the_results": {"notes": ["By their coarse meshes of k-points, the list's energies can be several meV off.", "The magnetic order is undecided, since the lowest states are too close to rank with confidence. One of them has opposed spins and no net moment, and the values are for another.", "This is the lowest state found from 13 collinear starts. The list's distances and energies, per V, are from rougher runs with fewer k-points, on the structure relaxed from parallel spins. With the two compared states relaxed and with the full k-points, the best other state lies 2.7 meV per V higher. The list leaves out further states, from +78 up."]}}